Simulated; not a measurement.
{"formula": "Y2NiGa10", "space_group": "I4/mmm", "property": "relaxed structure and formation energy", "method": {"name": "r²SCAN", "program": "dft", "known_error": "On alloys and other crystals with few anions or none in our tests, it missed measured formation enthalpies by 0.05 eV per atom and volumes by 1.5% on average. Its competing phases and elements may have used any of our builds. Put on one zero, their energies agreed within 0.13 meV per atom in nine of ten, but about one magnetic run in fifty ended in another state."}, "notes": ["A learned potential took the relaxation's first steps, and DFT finished it. No distortion of lower symmetry was looked for, except any that an order of spins or orbitals brings, so the crystal may be unstable against one.", "The hull is built from a list of measured and predicted phases of these elements, in the same method. Most of those were relaxed by a learned potential and then loosely by DFT, which in a few left the potential's cell as it was.", "In our tests the cohesive energies of 22 transition metals missed by 0.4 eV per atom on average, and a compound carries its elements' errors in proportion.", "The states at the Fermi level are averaged over about 0.1 eV.", "A label such as Ga1 counts that element's sites, in the structure's order.", "The formation energy is relative to hcp Y (ferromagnetic in r²SCAN, unlike the real metal; the moments lower that metal by about 40 meV per Y atom), ferromagnetic fcc Ni and α-Ga.", "Our list of phases has no other structure of this formula, so none was compared."], "values": {"formation_energy_eV_per_atom": -0.422, "energy_above_hull_meV_per_atom": 38, "cohesive_energy_eV_per_atom": 3.6, "band_gap_eV": 0.0, "states_at_fermi_level_per_eV_per_atom": 0.2, "unenhanced_sommerfeld_coefficient_mJ_per_K2_per_mol_of_atoms": 0.47, "density_g_per_cm3": 6.58, "volume_Å3_per_atom": 18.14, "magnetic_order": "none", "dimensions_of_bonding": 3, "is_polar": false, "nearest_neighbours_Å": {"Ga–Ga": 2.38, "Ni–Ga": 2.47, "Y–Ga": 3.13}, "neighbours": {"Y": "16 Ga at 3.13 to 3.62 Å and 1 Ni at 3.60 Å", "Ni": "8 Ga at 2.47 Å [cube]", "Ga1": "8 Ga (4 at 2.56 and 4 at 3.00 Å) and 4 Y at 3.62 Å [distorted cuboctahedron]", "Ga2": "5 Ga (1 at 2.38 and 4 at 2.56 Å) and 4 Y at 3.36 Å", "Ga3": "5 Ga (1 at 2.38 and 4 at 2.58 Å) and 4 Y at 3.13 Å", "Ga4": "2 Ni at 2.47 Å, 7 Ga (1 at 2.54, 2 at 2.58 and 4 at 3.00 Å) and 2 Y at 3.15 Å"}, "lowest_mixture_of_other_formulas": [{"formula": "Y2NiGa12", "space_group": "P4/nbm", "share_of_atoms": 0.647, "formation_energy_eV_per_atom": -0.402, "structure_is_by_analogy": true}, {"formula": "Y3NiGa10", "space_group": "Pmmm", "share_of_atoms": 0.315, "formation_energy_eV_per_atom": -0.592, "structure_is_by_analogy": true}, {"formula": "Ni3Ga7", "space_group": "R-3m", "share_of_atoms": 0.037, "formation_energy_eV_per_atom": -0.337, "structure_is_from": "our own calculations"}], "energy_above_that_mixture_meV_per_atom": 38}, "structure": {"cell": {"a": 4.249, "c": 26.123}, "sites": [["Y", "4e", 0, 0, 0.1377], ["Ni", "2a", 0, 0, 0], ["Ga", "4d", 0, 0.5, 0.25], ["Ga", "4e", 0, 0, 0.3045], ["Ga", "4e", 0, 0, 0.3956], ["Ga", "8g", 0, 0.5, 0.0486]], "relaxed_in": "r²SCAN", "before_relaxation": {"source": "a guess, made by putting other elements into another crystal's structure, and relaxing or resizing it with learned potentials", "space_group": "I4/mmm", "cell": {"a": 4.234, "c": 26.179}, "sites": [["Y", "4e", 0, 0, 0.1385], ["Ni", "2a", 0, 0, 0], ["Ga", "4d", 0, 0.5, 0.25], ["Ga", "4e", 0, 0, 0.3048], ["Ga", "4e", 0, 0, 0.3952], ["Ga", "8g", 0, 0.5, 0.0486]]}}, "notes_on_the_results": {"notes": ["The relaxed crystal is itself among the listed phases, one built by analogy with a form of Ce₂NiGa₁₀.", "No moments survive from a start with parallel spins."]}, "run_times": {"relaxation_and_ground_state": ["The learned potential PET-OMat, first guess at the structure, which DFT may not use (13 atoms): 11 s on 4 vCPUs (AMD EPYC).", "r²SCAN single point, 4 runs (13 atoms): from 13 s (144 k-points, light settings) to 33 s (49 k-points, spin-polarised) on 4 vCPUs (Intel Xeon), summing to 89 s.", "r²SCAN relaxation (13 atoms, 144 k-points, 6 steps): 9 s on 16 vCPUs (AMD EPYC).", "r²SCAN single point with band energies (13 atoms, 243 k-points, bands at 106 k-points): 9 s on 16 vCPUs (AMD EPYC).", "Together these used 11 vCPU-minutes."]}}